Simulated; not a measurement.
{"formula": "ThCuAsO", "space_group": "P4/nmm", "property": "relaxed structure and formation energy", "method": {"name": "r²SCAN", "program": "our DFT code", "known_error": "On compounds other than oxides and halides in our tests, it missed measured formation enthalpies by 0.06 eV per atom and volumes by 1.6% on average. Its competing phases and elements may have used one too. Put on one zero, their energies agreed within 0.13 meV per atom in nine of ten, but about one magnetic run in fifty ended in another state."}, "notes": ["A learned potential took the relaxation's first steps, and DFT finished it. No distortion of lower symmetry was looked for, except any that an order of spins or orbitals brings, so the crystal may be unstable against one.", "The values with spin–orbit coupling rest on a further run, with no atom moved. All the others leave it out. In our tests on ThN and ThTe, the coupling raised the formation energy by 0.01 eV per atom in our DFT code, but by 0.06 and 0.03 in VASP.", "The hull is built from a list of measured and predicted phases of these elements, in the same method. Most of those were relaxed by a learned potential and then loosely by DFT, which in a few left the potential's cell as it was.", "In our tests the cohesive energies of 22 transition metals missed by 0.4 eV per atom on average, and a compound carries its elements' errors in proportion.", "In our tests the cohesive energies of Th to Cm missed by up to 1 eV per atom.", "The states at the Fermi level are averaged over about 0.1 eV.", "The formation energy is relative to fcc Th, fcc Cu, black As (not its usual form) and O₂ molecules.", "Our list of phases has no other structure of this formula, so none was compared.", "Thorium has no stable isotope, so this crystal is radioactive.", "r²SCAN puts Cu's and Ag's filled d levels too high, so such a compound's gap is typically 0.6 to 1.1 eV too narrow, and can close."], "values": {"formation_energy_eV_per_atom": -2.111, "energy_above_hull_meV_per_atom": 0, "cohesive_energy_eV_per_atom": 6.0, "band_gap_eV": 0.0, "states_at_fermi_level_per_eV_per_atom": 0.03, "unenhanced_sommerfeld_coefficient_mJ_per_K2_per_mol_of_atoms": 0.07, "density_g_per_cm3": 9.66, "volume_Å3_per_atom": 16.61, "magnetic_order": "none", "formation_energy_with_spin_orbit_eV_per_atom": -2.108, "band_gap_with_spin_orbit_eV": 0.0, "states_at_fermi_level_with_spin_orbit_per_eV_per_atom": 0.02, "dimensions_of_bonding": 3, "is_polar": false, "nearest_neighbours_Å": {"Th–O": 2.4, "Cu–As": 2.48}, "neighbours": {"Th": "4 O at 2.40 Å and 4 As at 3.13 Å [1 more As at 4.10 Å]", "Cu": "4 As at 2.48 Å and 4 Cu at 2.80 Å [CuAs₄ tetrahedron]", "As": "4 Cu at 2.48 Å and 4 Th at 3.13 Å", "O": "4 Th at 2.40 Å"}, "shortest_distances_of_other_pairs_Å": {"Th–Cu": 3.49, "Th–Th": 3.9}, "lowest_mixture_of_other_formulas": [{"formula": "ThCu2As2", "space_group": "Pnma", "share_of_atoms": 0.625, "formation_energy_eV_per_atom": -0.763, "structure_is_from": "Alexandria"}, {"formula": "ThO2", "space_group": "Fm-3m", "share_of_atoms": 0.375, "formation_energy_eV_per_atom": -4.194, "structure_is_from": "the Materials Project"}], "energy_above_that_mixture_meV_per_atom": -61}, "structure": {"origin_choice": 2, "cell": {"a": 3.964, "c": 8.459}, "sites": [["Th", "2c", 0.25, 0.25, 0.3395], ["Cu", "2a", 0.75, 0.25, 0], ["As", "2c", 0.25, 0.25, 0.8241], ["O", "2b", 0.75, 0.25, 0.5]], "relaxed_in": "r²SCAN", "before_relaxation": {"source": "a calculated one from the Open Quantum Materials Database", "space_group": "P4/nmm", "origin_choice": 2, "cell": {"a": 3.985, "c": 8.484}, "sites": [["Th", "2c", 0.25, 0.25, 0.3368], ["Cu", "2a", 0.75, 0.25, 0], ["As", "2c", 0.25, 0.25, 0.8234], ["O", "2b", 0.75, 0.25, 0.5]]}}, "notes_on_the_results": {"notes": ["The relaxed crystal is itself among the listed phases, one from OQMD.", "No lower state came from starting with parallel spins.", "It has no gap, as the valence and conduction bands overlap, by at least 0.32 eV.", "With spin–orbit coupling it has no gap, as the valence and conduction bands overlap by at least 0.09 eV. Without it there is none, as they overlap by at least 0.32 eV. The two overlaps come from different k-points, so a change in them needn't all be the coupling's."]}, "run_times": {"relaxation_and_ground_state": ["Our DFT code, r²SCAN single point, 5 runs (8 atoms): from 8 s (64 k-points, spin-polarised) to 16 s (648 k-points) on 4 vCPUs (AMD EPYC), summing to 57 s.", "Our DFT code, r²SCAN relaxation (8 atoms, 294 k-points, 7 steps): 19 s on 4 vCPUs (AMD EPYC).", "Our DFT code, r²SCAN single point with band energies, 2 runs (8 atoms, 384 k-points): 10 s (bands at 6 k-points) and 20 s (bands at 164 k-points) on 4 vCPUs (AMD EPYC).", "Our DFT code, r²SCAN single point with band energies (8 atoms, 384 k-points, bands at 513 k-points): 12 s on 16 vCPUs (AMD EPYC).", "Our DFT code, r²SCAN single point with density of states (8 atoms, 128 k-points, 1,024-point k-mesh for the density of states): 10 s on 4 vCPUs (AMD EPYC).", "Our DFT code, r²SCAN+SOC single point with density of states (8 atoms, 128 k-points, 1,024-point k-mesh for the density of states): 9 s on 16 vCPUs (AMD EPYC).", "Our DFT code, r²SCAN+SOC single point with band energies (8 atoms, 128 k-points, bands at 10 k-points): 22 s on 4 vCPUs (AMD EPYC).", "Together these used 15 vCPU-minutes."]}}